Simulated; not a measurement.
{"formula": "NbFeCoZn", "space_group": "F-43m", "property": "altermagnetism and spin splitting", "method": {"name": "r²SCAN", "program": "dft", "known_error": "Its classing of a given order agreed with a second analysis for all 137 antiferromagnets in our tests, so it is as sure as the calculated order and structure."}, "notes": ["The remaining notes are on the crystal's structure and ground state.", "r²SCAN puts the magnetic metals Cr, Fe and Co too low in energy beside many of their compounds, so one that has been made can seem unstable, most of all where that element is among its competing phases.", "r²SCAN can give a metal moments that are too large, or that the real one lacks, and can choose the wrong order."], "caution": "The crystal's structure or ground state is in some doubt; see the notes after the results.", "structure": {"cell": {"a": 5.96}, "sites": [["Nb", "4a", 0, 0, 0], ["Fe", "4c", 0.25, 0.25, 0.25], ["Co", "4d", 0.75, 0.75, 0.75], ["Zn", "4b", 0.5, 0.5, 0.5]], "relaxed_in": "r²SCAN", "starting_structure": "a calculated one from the Open Quantum Materials Database"}, "values": {"is_altermagnet": false, "largest_spin_moment_within_a_sphere_μB": 2.2}, "ground_state": {"method": "r²SCAN", "program": "dft", "energy_above_hull_meV_per_atom": 144, "magnetic_order": "antiferromagnetic"}, "notes_on_the_results": {"notes": ["In the calculated order, spins are opposed in 1/3 of the Co–Fe pairs at 2.98 Å and in 2/3 of the Co–Co pairs at 4.21 Å. The real crystal's pattern can be another.", "It isn't an altermagnet, since a translation takes one spin's atoms to the other's, which makes the two spins' bands the same at every k-point. None of the orders that were searched is one.", "The remaining notes are on the crystal's structure and ground state.", "In its magnetic order, a distortion strains the crystal by up to 2.0%, which is averaged out in the structure that is given."]}}